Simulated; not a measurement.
{"material": "Ta₃Sn on 6H-SiC(000-1)", "family": "contacts to silicon carbide", "design": {"semiconductor": "6H-SiC", "face": "(000-1)", "contact": "Ta3Sn"}, "name": "Ta₃Sn on 6H-SiC(000-1)", "semiconductor": "6H-SiC", "semiconductor_face": "(000-1)", "contact": "Ta3Sn", "contact_structure": "relaxed from COD 4123983", "contact_space_group": "Pm-3n", "spin": "none, so any magnetic order is left out", "terminating_element": null, "segregated_element": null, "method": "Periodic cells of alternating semiconductor and contact, each with two interfaces and its own orientation of the contact, which takes the strain. The learned potential PET-MAD chose each cell's endings and arrangement. Our DFT code then relaxed all but the semiconductor's middle in r²SCAN (PAW, 480 eV). A barrier joins r²SCAN's Fermi level to the bulk's HSE06 band edges through the electrostatic potential in that middle, with spin–orbit coupling in the valence edge. It is the named face's, and the interface energy is the mean of that face's and the opposite one's. The interface energy is against the bulk semiconductor and the strained contact, whose strain energy is the learned potential's, at the chemical potentials given, which are in the middle of any range that is left free, and against the pure element for any added atoms. That with no reservoir has each cell at the potentials that favour it least, of those that the two crystals allow. A relaxation has settled once its forces are under 0.12 eV/Å and the next step promises under 0.03 eV, or once they are under 0.35 eV/Å and two steps have gained under 0.03 eV.", "check_against_measurements": {"summary": "This method failed its comparison with measurements on such contacts. Against 8 published barriers of cleanly laid or reacted contacts on bare 6H-SiC, it was 0.39 eV off (root mean square), and 0.18 eV too high on average. Seven more, on oxygen-covered 3C-SiC, were 0.71 eV too low. Over all 15, the difference between two contacts was 0.51 eV off, which is worse than the 0.41 eV of predicting none, and had the right sign in only 12 of 23 pairs that differ by 0.2 eV or more. Most compounds, and interface energies, are unchecked. The calculated gaps are 0.11 to 0.14 eV under the measured ones in Hara's thesis (Kyoto University). So these values are this method's, and aren't known to be a real contact's.", "properties": {}}, "notes": ["with one cell, the barrier is that of the arrangement found, and another search could give a different one", "on this polar face the barrier is rough, as the potential's slope in the semiconductor's middle is followed in a straight line to the face", "every interface is clean and at 0 K; the search lets the outer 3 to 4 Å of each crystal mix, which for a reactive metal can take up most or all of the contact, as that may be only 11 Å thick", "the search is short and can miss the lowest arrangement, and the barriers have no image lowering or band bending", "the k-mesh is shifted to leave out the zone's centre, so states at a band's very edge aren't sampled; a negative barrier means that the Fermi level lies in the band, and its size is rough", "VASP supplied the band edges' small steps from the k-mesh to the true extrema, and the spin–orbit shift", "the search could add or remove outer atoms, so the element that meets the contact needn't be the one that usually ends this face"], "electron_barrier_eV": 1.44, "hole_barrier_eV": 1.47, "hse06_band_gap_eV": 2.91, "interface_energy_J_per_m2": 1.49, "interface_energy_with_no_reservoir_J_per_m2": 1.83, "values_are": "means over the cells", "cells_without_a_result": 0, "barrier_standard_error_eV": 0.27, "barrier_standard_error_is": "from the 0.27 eV by which such a contact's cells usually scatter", "chemical_potentials_against_the_elements_eV": {"Si": -0.36, "C": -0.36, "Ta": -0.08, "Sn": -0.23}, "cells": [{"contact_face": "(210)", "contact_strains_percent": [4.0, 0.7], "area_angstrom2": 65.6, "formula": "C73Si80Sn11Ta37", "electron_barrier_eV": 1.44, "hole_barrier_eV": 1.47, "interface_energy_J_per_m2": 1.49, "rough_electron_barrier_at_the_opposite_face_eV": 0.65, "k_mesh": [6, 2, 1], "largest_force_eV_per_angstrom": 0.114, "relaxation_settled": true, "thickest_mixed_layer_angstrom": 1.2, "contact_atoms": 48, "contact_atoms_over_3.6_angstrom_from_the_semiconductors": 29, "structure_from_the_learned_potential": {"lattice_angstrom": [[4.615, 2.664, 0.0], [-6.153, 10.658, 0.0], [1.774, 1.74, 38.564]], "species": ["Ta", "Ta", "Ta", "Ta", "Sn", "Ta", "Sn", "Ta", "Sn", "Ta", "Ta", "Ta", "Ta", "C", "Ta", "Si", "Si", "Si", "Si", "Si", "Si", "Si", "Si", "C", "C", "C", "C", "C", "C", "C", "C", "Si", "Si", "Si", "Si", "Si", "Si", "Si", "Si", "C", "C", "C", "C", "C", "C", "C", "C", "Si", "Si", "Si", "Si", "Si", "Si", "Si", "Si", "C", "C", "C", "C", "C", "C", "C", "C", "Si", "Si", "Si", "Si", "Si", "Si", "Si", "Si", "C", "C", "C", "C", "C", "C", "C", "C", "Si", "Si", "Si", "Si", "Si", "Si", "Si", "Si", "C", "C", "C", "C", "C", "C", "C", "C", "Si", "Si", "Si", "Si", "Si", "Si", "Si", "Si", "C", "C", "C", "C", "C", "C", "C", "C", "Si", "Si", "Si", "Si", "Si", "Si", "Si", "Si", "C", "C", "C", "C", "C", "C", "C", "C", "Si", "Si", "Si", "Si", "Si", "Si", "Si", "Si", "C", "C", "C", "C", "C", "C", "C", "C", "Si", "Si", "Si", "Si", "Si", "Si", "Si", "Si", "C", "C", "C", "C", "C", "C", "C", "C", "Si", "Si", "Si", "Si", "Si", "Si", "Si", "Ta", "Si", "Ta", "Ta", "Ta", "Ta", "Ta", "Sn", "Ta", "Sn", "Ta", "Ta", "Sn", "Ta", "Ta", "Ta", "Ta", "Sn", "Ta", "Ta", "Sn", "Ta", "Ta", "Ta", "Ta", "Sn", "Ta", "Ta", "Sn", "Ta", "Ta", "Ta", "Ta", "Sn", "Ta"], "cartesian_positions_angstrom": [[-1.25, 7.88, -14.899], [-4.3, 10.066, -14.921], [-3.656, 6.636, -14.896], [-0.98, 4.82, -14.843], [0.209, 1.943, -14.852], [3.318, 2.051, -14.462], [1.255, 6.414, -13.465], [-1.416, 10.908, -13.097], [-3.124, 8.635, -12.84], [2.976, 3.882, -12.462], [-4.702, 11.373, -12.457], [-1.591, 6.185, -12.378], [0.052, 3.713, -12.389], [-2.807, 12.41, -12.275], [-0.027, 8.749, -12.222], [-2.992, 12.44, -10.412], [0.016, 1.815, -10.41], [-1.571, 4.426, -10.397], [-4.624, 9.719, -10.398], [-1.562, 9.808, -10.381], [1.533, 4.49, -10.364], [-0.012, 7.049, -10.328], [-3.072, 7.097, -10.313], [-4.577, 11.557, -9.851], [3.092, 3.561, -9.814], [0.001, 3.574, -9.788], [-0.024, 8.872, -9.753], [-1.554, 6.188, -9.727], [1.535, 6.224, -9.723], [-3.082, 8.885, -9.723], [-1.531, 11.554, -9.705], [-4.603, 11.543, -7.911], [3.082, 3.562, -7.897], [0.0, 3.562, -7.886], [-0.011, 8.878, -7.859], [-3.081, 8.884, -7.847], [1.538, 6.222, -7.846], [-1.546, 6.21, -7.841], [-1.534, 11.547, -7.836], [1.544, 2.665, -7.291], [0.008, 0.016, -7.274], [-1.531, 2.665, -7.265], [-3.083, 10.664, -7.249], [-1.542, 7.99, -7.243], [-0.0, 5.325, -7.248], [-0.001, 10.653, -7.238], [1.53, 7.995, -7.238], [-4.614, 7.992, -5.34], [-3.08, 10.663, -5.347], [-3.079, 5.329, -5.339], [-1.539, 7.993, -5.341], [-1.534, 2.663, -5.354], [0.002, 5.325, -5.345], [0.004, 0.008, -5.358], [1.543, 2.664, -5.365], [-1.539, 11.552, -4.728], [1.537, 0.893, -4.727], [-0.001, 8.881, -4.717], [-3.076, 8.885, -4.722], [1.541, 6.214, -4.725], [-1.537, 6.215, -4.721], [3.078, 3.552, -4.732], [0.004, 3.548, -4.729], [-1.538, 11.546, -2.831], [1.538, 0.888, -2.831], [0.0, 8.882, -2.831], [-3.077, 8.882, -2.831], [1.538, 6.217, -2.831], [-1.538, 6.217, -2.831], [3.077, 3.553, -2.831], [0.0, 3.553, -2.831], [-3.077, 12.434, -2.204], [0.0, 1.776, -2.204], [-1.538, 9.77, -2.204], [-4.615, 9.77, -2.204], [0.0, 7.105, -2.204], [-3.077, 7.105, -2.204], [1.538, 4.441, -2.204], [-1.538, 4.441, -2.204], [-3.077, 12.434, -0.317], [0.0, 1.776, -0.317], [-1.538, 9.77, -0.317], [-4.615, 9.77, -0.317], [0.0, 7.105, -0.317], [-3.077, 7.105, -0.317], [1.538, 4.441, -0.317], [-1.538, 4.441, -0.317], [-4.615, 7.993, 0.307], [-3.077, 10.658, 0.307], [-3.077, 5.329, 0.307], [-1.538, 7.993, 0.307], [-1.538, 2.664, 0.307], [0.0, 5.329, 0.307], [0.0, 0.0, 0.307], [1.538, 2.664, 0.307], [-4.615, 7.993, 2.2], [-3.077, 10.658, 2.2], [-3.077, 5.329, 2.2], [-1.538, 7.993, 2.2], [-1.538, 2.664, 2.2], [0.0, 5.329, 2.2], [0.0, 0.0, 2.2], [1.538, 2.664, 2.2], [-3.077, 12.434, 2.831], [0.0, 1.776, 2.831], [-1.538, 9.77, 2.831], [-4.615, 9.77, 2.831], [0.0, 7.105, 2.831], [-3.077, 7.105, 2.831], [1.538, 4.441, 2.831], [-1.538, 4.441, 2.831], [-3.079, 12.434, 4.717], [-0.004, 1.776, 4.72], [-1.531, 9.77, 4.715], [-4.613, 9.77, 4.711], [0.001, 7.1, 4.722], [-3.069, 7.102, 4.715], [1.532, 4.438, 4.725], [-1.543, 4.435, 4.724], [-1.536, 11.551, 5.337], [1.532, 0.888, 5.342], [0.011, 8.879, 5.341], [-3.072, 8.881, 5.327], [1.533, 6.211, 5.366], [-1.535, 6.206, 5.354], [3.073, 3.552, 5.351], [-0.007, 3.55, 5.361], [-3.07, 8.882, 7.205], [-1.536, 11.555, 7.221], [1.527, 0.887, 7.227], [0.02, 8.88, 7.228], [3.068, 3.55, 7.238], [-1.531, 6.201, 7.247], [-0.013, 3.546, 7.255], [1.53, 6.206, 7.263], [-1.524, 7.99, 7.811], [-3.076, 10.663, 7.814], [-4.61, 8.0, 7.832], [1.531, 2.661, 7.859], [4.601, 2.672, 7.884], [3.062, 5.316, 7.893], [-3.064, 5.314, 7.897], [-0.001, 5.311, 7.919], [-1.489, 8.031, 9.677], [-3.066, 10.662, 9.688], [-4.591, 8.004, 9.728], [1.518, 2.641, 9.739], [3.042, 5.298, 9.789], [4.597, 2.671, 9.795], [-3.064, 5.343, 9.817], [-0.016, 5.295, 9.839], [-3.042, 8.904, 10.272], [-1.539, 11.548, 10.334], [-4.584, 11.525, 10.342], [0.026, 8.908, 10.351], [-1.512, 6.272, 10.394], [-0.038, 3.476, 10.423], [3.014, 3.538, 10.457], [1.526, 6.192, 10.474], [-2.784, 8.914, 12.139], [-1.544, 6.912, 12.193], [-1.52, 11.364, 12.208], [1.539, 0.981, 12.226], [0.048, 2.895, 12.254], [1.425, 6.037, 12.369], [2.738, 3.552, 12.386], [0.166, 9.18, 12.516], [-1.982, 5.249, 13.728], [-4.47, 9.647, 13.945], [-2.857, 12.493, 14.248], [0.121, 7.042, 14.304], [2.943, 5.377, 14.365], [0.592, 4.136, 14.394], [-1.51, 9.856, 14.693], [-3.14, 7.426, 14.979], [0.612, 1.226, 15.512], [-1.85, 5.449, 16.265], [2.603, 3.084, 16.655], [1.142, 5.692, 16.794], [-0.894, 11.735, 16.785], [-0.42, 8.264, 16.787], [-3.259, 10.414, 16.806], [-0.559, 3.316, 17.288], [-3.13, 7.598, 17.907], [0.569, 1.212, 18.484], [-1.166, 9.521, 19.033], [-2.676, 12.165, 19.081], [-0.728, 6.147, 19.05], [1.597, 7.478, 19.057], [1.988, 4.094, 19.077], [-4.349, 9.73, 19.576], [-0.675, 3.38, 20.239], [-3.102, 7.666, 20.837], [1.296, 5.296, 21.391], [-0.183, 7.931, 21.32], [1.674, 1.89, 21.377], [3.967, 3.253, 21.411], [-1.72, 10.536, 21.389], [-1.882, 5.539, 22.035], [-4.348, 9.742, 22.51], [-0.864, 3.311, 23.18]]}, "structure_relaxed_in_r2scan": {"lattice_angstrom": [[4.615, 2.664, 0.0], [-6.153, 10.658, 0.0], [1.741, 1.832, 38.613]], "species": ["Ta", "Ta", "Ta", "Ta", "Sn", "Ta", "Sn", "Ta", "Sn", "Ta", "Ta", "Ta", "Ta", "C", "Ta", "Si", "Si", "Si", "Si", "Si", "Si", "Si", "Si", "C", "C", "C", "C", "C", "C", "C", "C", "Si", "Si", "Si", "Si", "Si", "Si", "Si", "Si", "C", "C", "C", "C", "C", "C", "C", "C", "Si", "Si", "Si", "Si", "Si", "Si", "Si", "Si", "C", "C", "C", "C", "C", "C", "C", "C", "Si", "Si", "Si", "Si", "Si", "Si", "Si", "Si", "C", "C", "C", "C", "C", "C", "C", "C", "Si", "Si", "Si", "Si", "Si", "Si", "Si", "Si", "C", "C", "C", "C", "C", "C", "C", "C", "Si", "Si", "Si", "Si", "Si", "Si", "Si", "Si", "C", "C", "C", "C", "C", "C", "C", "C", "Si", "Si", "Si", "Si", "Si", "Si", "Si", "Si", "C", "C", "C", "C", "C", "C", "C", "C", "Si", "Si", "Si", "Si", "Si", "Si", "Si", "Si", "C", "C", "C", "C", "C", "C", "C", "C", "Si", "Si", "Si", "Si", "Si", "Si", "Si", "Si", "C", "C", "C", "C", "C", "C", "C", "C", "Si", "Si", "Si", "Si", "Si", "Si", "Si", "Ta", "Si", "Ta", "Ta", "Ta", "Ta", "Ta", "Sn", "Ta", "Sn", "Ta", "Ta", "Sn", "Ta", "Ta", "Ta", "Ta", "Sn", "Ta", "Ta", "Sn", "Ta", "Ta", "Ta", "Ta", "Sn", "Ta", "Ta", "Sn", "Ta", "Ta", "Ta", "Ta", "Sn", "Ta"], "cartesian_positions_angstrom": [[-1.3, 7.827, -14.943], [-4.275, 10.054, -14.94], [-3.701, 6.611, -14.914], [-1.052, 4.735, -14.839], [0.194, 1.892, -14.862], [3.381, 2.018, -14.476], [1.098, 6.411, -13.623], [-1.441, 10.762, -13.215], [-3.181, 8.555, -12.866], [2.963, 3.874, -12.455], [-4.694, 11.314, -12.483], [-1.627, 6.142, -12.426], [0.035, 3.656, -12.43], [-2.764, 12.381, -12.311], [-0.034, 8.73, -12.198], [-2.992, 12.437, -10.437], [0.01, 1.822, -10.438], [-1.591, 4.398, -10.43], [-4.628, 9.731, -10.398], [-1.577, 9.815, -10.392], [1.536, 4.485, -10.378], [-0.006, 7.012, -10.353], [-3.058, 7.101, -10.333], [-4.579, 11.565, -9.835], [3.093, 3.552, -9.806], [-0.001, 3.574, -9.773], [-0.024, 8.861, -9.784], [-1.552, 6.172, -9.726], [1.531, 6.207, -9.706], [-3.084, 8.881, -9.73], [-1.536, 11.556, -9.707], [-4.601, 11.551, -7.909], [3.086, 3.558, -7.898], [0.001, 3.56, -7.881], [-0.008, 8.874, -7.877], [-3.082, 8.882, -7.855], [1.536, 6.216, -7.845], [-1.546, 6.202, -7.845], [-1.537, 11.548, -7.846], [1.545, 2.669, -7.277], [0.011, 0.014, -7.266], [-1.531, 2.662, -7.256], [-3.082, 10.662, -7.244], [-1.541, 7.987, -7.248], [-0.003, 5.323, -7.236], [-0.003, 10.648, -7.242], [1.528, 7.992, -7.235], [-4.616, 7.99, -5.348], [-3.081, 10.662, -5.35], [-3.081, 5.33, -5.343], [-1.538, 7.993, -5.348], [-1.534, 2.662, -5.354], [-0.002, 5.325, -5.344], [0.005, 0.009, -5.36], [1.542, 2.666, -5.364], [-1.539, 11.551, -4.727], [1.538, 0.893, -4.724], [-0.002, 8.881, -4.716], [-3.078, 8.882, -4.723], [1.54, 6.215, -4.723], [-1.54, 6.216, -4.719], [3.078, 3.552, -4.728], [0.003, 3.549, -4.724], [-1.538, 11.546, -2.831], [1.538, 0.888, -2.831], [0.0, 8.882, -2.831], [-3.077, 8.882, -2.831], [1.538, 6.217, -2.831], [-1.538, 6.217, -2.831], [3.077, 3.553, -2.831], [0.0, 3.553, -2.831], [-3.077, 12.434, -2.204], [0.0, 1.776, -2.204], [-1.538, 9.77, -2.204], [-4.615, 9.77, -2.204], [0.0, 7.105, -2.204], [-3.077, 7.105, -2.204], [1.538, 4.441, -2.204], [-1.538, 4.441, -2.204], [-3.077, 12.434, -0.317], [0.0, 1.776, -0.317], [-1.538, 9.77, -0.317], [-4.615, 9.77, -0.317], [0.0, 7.105, -0.317], [-3.077, 7.105, -0.317], [1.538, 4.441, -0.317], [-1.538, 4.441, -0.317], [-4.615, 7.993, 0.307], [-3.077, 10.658, 0.307], [-3.077, 5.329, 0.307], [-1.538, 7.993, 0.307], [-1.538, 2.664, 0.307], [0.0, 5.329, 0.307], [0.0, 0.0, 0.307], [1.538, 2.664, 0.307], [-4.615, 7.993, 2.2], [-3.077, 10.658, 2.2], [-3.077, 5.329, 2.2], [-1.538, 7.993, 2.2], [-1.538, 2.664, 2.2], [0.0, 5.329, 2.2], [0.0, 0.0, 2.2], [1.538, 2.664, 2.2], [-3.077, 12.434, 2.831], [0.0, 1.776, 2.831], [-1.538, 9.77, 2.831], [-4.615, 9.77, 2.831], [0.0, 7.105, 2.831], [-3.077, 7.105, 2.831], [1.538, 4.441, 2.831], [-1.538, 4.441, 2.831], [-3.074, 12.437, 4.719], [-0.001, 1.779, 4.724], [-1.528, 9.77, 4.717], [-4.61, 9.773, 4.713], [0.004, 7.1, 4.726], [-3.067, 7.101, 4.718], [1.536, 4.44, 4.73], [-1.538, 4.436, 4.73], [-1.531, 11.552, 5.329], [1.538, 0.893, 5.338], [0.015, 8.878, 5.338], [-3.069, 8.881, 5.323], [1.538, 6.212, 5.366], [-1.53, 6.208, 5.355], [3.077, 3.555, 5.353], [-0.001, 3.552, 5.365], [-3.07, 8.881, 7.204], [-1.53, 11.552, 7.212], [1.539, 0.894, 7.225], [0.021, 8.878, 7.227], [3.08, 3.556, 7.247], [-1.525, 6.202, 7.253], [0.003, 3.552, 7.266], [1.542, 6.211, 7.27], [-1.524, 7.993, 7.808], [-3.071, 10.663, 7.801], [-4.61, 7.996, 7.82], [1.547, 2.666, 7.875], [4.619, 2.669, 7.86], [3.078, 5.325, 7.898], [-3.059, 5.318, 7.894], [0.01, 5.318, 7.921], [-1.498, 8.031, 9.679], [-3.071, 10.659, 9.673], [-4.598, 7.992, 9.715], [1.549, 2.644, 9.773], [3.072, 5.309, 9.802], [4.623, 2.658, 9.764], [-3.067, 5.354, 9.819], [0.0, 5.314, 9.848], [-3.06, 8.9, 10.251], [-1.549, 11.535, 10.325], [-4.578, 11.519, 10.354], [0.021, 8.905, 10.354], [-1.511, 6.274, 10.392], [-0.003, 3.5, 10.454], [3.075, 3.54, 10.436], [1.547, 6.207, 10.485], [-2.872, 8.892, 12.124], [-1.587, 6.9, 12.188], [-1.582, 11.276, 12.191], [1.548, 0.967, 12.252], [0.058, 2.927, 12.292], [1.42, 6.097, 12.381], [3.269, 3.585, 12.335], [0.1, 9.165, 12.548], [-2.072, 5.28, 13.792], [-4.584, 9.566, 13.97], [-2.93, 12.48, 14.194], [0.029, 7.043, 14.32], [2.859, 5.353, 14.365], [0.495, 4.101, 14.487], [-1.581, 9.804, 14.728], [-3.242, 7.414, 15.062], [0.532, 1.198, 15.514], [-1.903, 5.48, 16.335], [2.526, 3.068, 16.646], [1.096, 5.707, 16.825], [-0.949, 11.725, 16.796], [-0.432, 8.266, 16.839], [-3.332, 10.457, 16.8], [-0.608, 3.319, 17.279], [-3.17, 7.637, 17.956], [0.489, 1.242, 18.525], [-1.206, 9.554, 19.06], [-2.736, 12.171, 19.089], [-0.78, 6.153, 19.09], [1.527, 7.499, 19.098], [1.922, 4.08, 19.102], [-4.428, 9.762, 19.577], [-0.762, 3.389, 20.256], [-3.166, 7.69, 20.872], [1.196, 5.322, 21.398], [-0.241, 7.963, 21.362], [1.592, 1.973, 21.357], [3.904, 3.279, 21.421], [-1.768, 10.579, 21.408], [-1.916, 5.554, 22.012], [-4.396, 9.799, 22.493], [-0.962, 3.338, 23.258]]}}], "notes_on_the_results": {"notes": ["the search could add or remove atoms at the chemical potentials given, as if from a reservoir, and the interface energy includes what that gained; had the two crystals been their only source, with pure elements left over, the same cells would give 1.83 J/m², or less if those elements reacted in turn"]}, "run_times": ["structure search with the learned potential PET-MAD (201 atoms): 868 s on 16 vCPUs (AMD EPYC).", "r²SCAN relaxation in our DFT code (201 atoms): 526 s on 16 vCPUs (AMD EPYC).", "r²SCAN single point in our DFT code (201 atoms): 913 s on 16 vCPUs (Intel Xeon)."]}